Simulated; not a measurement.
{"formula": "Hf2TaRu5Si2", "space_group": "P4/mbm", "property": "relaxed structure and formation energy", "method": {"name": "r²SCAN", "program": "dft", "known_error": "On alloys and other crystals with few anions or none in our tests, it missed measured formation enthalpies by 0.05 eV per atom and volumes by 1.5% on average. Its competing phases and elements may have used any of our builds. Put on one zero, their energies agreed within 0.13 meV per atom in nine of ten, but about one magnetic run in fifty ended in another state."}, "notes": ["A learned potential took the relaxation's first steps, and DFT finished it. No distortion of lower symmetry was looked for, except any that an order of spins or orbitals brings, so the crystal may be unstable against one.", "The values with spin–orbit coupling rest on a further run, with no atom moved. All the others leave it out.", "The hull is built from a list of measured and predicted phases of these elements, in the same method. Most of those were relaxed by a learned potential and then loosely by DFT, which in a few left the potential's cell as it was.", "In our tests the cohesive energies of 22 transition metals missed by 0.4 eV per atom on average, and a compound carries its elements' errors in proportion.", "The states at the Fermi level are averaged over about 0.1 eV.", "A label such as Ru1 counts that element's sites, in the structure's order.", "Our list of phases has no other structure of this formula, so none was compared."], "values": {"formation_energy_eV_per_atom": -0.768, "energy_above_hull_meV_per_atom": 0, "cohesive_energy_eV_per_atom": 6.92, "band_gap_eV": 0.0, "states_at_fermi_level_per_eV_per_atom": 0.35, "unenhanced_sommerfeld_coefficient_mJ_per_K2_per_mol_of_atoms": 0.82, "density_g_per_cm3": 11.96, "volume_Å3_per_atom": 15.27, "magnetic_order": "none", "formation_energy_with_spin_orbit_eV_per_atom": -0.77, "band_gap_with_spin_orbit_eV": 0.0, "states_at_fermi_level_with_spin_orbit_per_eV_per_atom": 0.34, "dimensions_of_bonding": 3, "is_polar": false, "nearest_neighbours_Å": {"Ru–Si": 2.36, "Ta–Ru": 2.69, "Hf–Si": 2.75}, "neighbours": {"Hf": "3 Si (1 at 2.75 and 2 at 2.90 Å), 10 Ru (2 at 2.88, 4 at 2.98 and 4 at 3.09 Å), 2 Hf at 3.31 Å and 2 Ta at 3.55 Å", "Ta": "8 Ru at 2.69 Å, 2 Ta at 3.31 Å and 4 Hf at 3.55 Å", "Ru1": "4 Si at 2.36 Å, 4 Ru at 2.88 Å and 4 Hf at 2.88 Å", "Ru2": "2 Si at 2.36 Å (89° apart), 2 Ta at 2.69 Å, 4 Ru (1 at 2.88, 1 at 2.99 and 2 at 3.00 Å) and 4 Hf (2 at 2.98 and 2 at 3.09 Å)", "Si": "6 Ru at 2.36 Å and 3 Hf (1 at 2.75 and 2 at 2.90 Å)"}, "shortest_distances_of_other_pairs_Å": {"Si–Si": 3.31, "Ta–Si": 3.8}, "lowest_mixture_of_other_formulas": [{"formula": "Ru2HfSi", "space_group": "Fm-3m", "share_of_atoms": 0.8, "formation_energy_eV_per_atom": -0.844, "structure_is_from": "the Materials Project"}, {"formula": "TaRu", "space_group": "P2/m", "share_of_atoms": 0.2, "formation_energy_eV_per_atom": -0.429, "structure_is_from": "our own calculations"}], "energy_above_that_mixture_meV_per_atom": -7}, "structure": {"cell": {"a": 9.606, "c": 3.308}, "sites": [["Hf", "4g", 0.1735, 0.6735, 0], ["Ta", "2a", 0, 0, 0], ["Ru", "2c", 0, 0.5, 0.5], ["Ru", "8j", 0.071, 0.2088, 0.5], ["Si", "4g", 0.3761, 0.8761, 0]], "relaxed_in": "r²SCAN", "before_relaxation": {"source": "a guess, made by putting other elements into another crystal's structure, and relaxing or resizing it with learned potentials", "space_group": "P4/mbm", "cell": {"a": 9.7, "c": 3.246}, "sites": [["Hf", "4g", 0.174, 0.674, 0], ["Ta", "2a", 0, 0, 0], ["Ru", "2c", 0, 0.5, 0.5], ["Ru", "8j", 0.0708, 0.2079, 0.5], ["Si", "4g", 0.3754, 0.8754, 0]]}}, "notes_on_the_results": {"notes": ["The formation energy is relative to hcp Hf, bcc Ta, hcp Ru and diamond Si.", "The relaxed crystal is itself among the listed phases, one built by analogy with a form of Hf₂TaRu₅B₂.", "No lower state came from starting with parallel spins. The first, coarse run had moments, which died in the relaxation."]}, "run_times": {"relaxation_and_ground_state": ["The learned potential PET-MAD, first guess at the structure, which DFT may not use (20 atoms): 14 s on 4 vCPUs (AMD EPYC).", "r²SCAN single point, 4 runs (20 atoms): from 39 s (108 k-points, light settings) to 86 s (108 k-points, spin-polarised, light settings) on 4 vCPUs (Intel Xeon), summing to 3.6 min.", "r²SCAN single point (20 atoms, 288 k-points): 20 s on 16 vCPUs (Intel Xeon).", "r²SCAN relaxation, 3 runs (20 atoms): from 32 s (288 k-points, 4 steps) to 76 s (126 k-points, spin-polarised, 6 steps) on 16 vCPUs (Intel Xeon), summing to 2.9 min.", "r²SCAN single point with band energies (20 atoms, 144 k-points, bands at 102 k-points): 29 s on 16 vCPUs (Intel Xeon).", "r²SCAN single point with density of states (20 atoms, 81 k-points, 648-point k-mesh for the density of states): 22 s on 16 vCPUs (Intel Xeon).", "r²SCAN+SOC single point with density of states (20 atoms, 81 k-points, 648-point k-mesh for the density of states): 67 s on 16 vCPUs (AMD EPYC).", "Together these used 98 vCPU-minutes."]}}